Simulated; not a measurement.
{"formula": "Na4Ag2BiP", "space_group": "Amm2", "property": "relaxed structure and formation energy", "method": {"name": "r²SCAN", "program": "dft", "known_error": "On compounds other than oxides and halides in our tests, it missed measured formation enthalpies by 0.06 eV per atom and volumes by 1.6% on average. Its competing phases and elements may have used any of our builds. Put on one zero, their energies agreed within 0.13 meV per atom in nine of ten, but about one magnetic run in fifty ended in another state."}, "notes": ["A learned potential took the relaxation's first steps, and DFT finished it. No distortion of lower symmetry was looked for, except any that an order of spins or orbitals brings, so the crystal may be unstable against one.", "The values with spin–orbit coupling rest on a further run, with no atom moved. All the others leave it out.", "The hull is built from a list of measured and predicted phases of these elements, in the same method. Most of those were relaxed by a learned potential and then loosely by DFT, which in a few left the potential's cell as it was.", "In our tests the cohesive energies of 22 transition metals missed by 0.4 eV per atom on average, and a compound carries its elements' errors in proportion.", "Without spin–orbit coupling, which lowers free atoms of Tl, Pb, Bi and Po, the cohesive energy is too high.", "A label such as Na1 counts that element's sites, in the structure's order.", "The formation energy is relative to bcc Na, fcc Ag, rhombohedral Bi and black P (measured enthalpies usually start from red P or else from white P, which lies higher).", "Our list of phases has no other structure of this formula, so none was compared.", "With spin–orbit coupling a gap in r²SCAN is usually too narrow, so it needn't be nearer the real one than the gap without."], "values": {"formation_energy_eV_per_atom": -0.381, "energy_above_hull_meV_per_atom": 18, "cohesive_energy_eV_per_atom": 2.34, "band_gap_eV": 0.9, "gap_is_direct": false, "least_direct_gap_eV": 0.94, "density_g_per_cm3": 4.65, "volume_Å3_per_atom": 24.47, "magnetic_order": "none", "formation_energy_with_spin_orbit_eV_per_atom": -0.373, "band_gap_with_spin_orbit_eV": 0.71, "least_direct_gap_with_spin_orbit_eV": 0.78, "dimensions_of_bonding": 3, "is_polar": true, "nearest_neighbours_Å": {"Ag–P": 2.45, "Ag–Bi": 2.78, "Na–Na": 3.09, "Na–P": 3.09}, "neighbours": {"Na1": "5 Na (1 at 3.09, 2 at 3.51 and 2 at 3.59 Å), 2 Bi at 3.14 and 3.22 Å, 4 Ag (2 at 3.23 and 2 at 3.58 Å) and 2 P at 3.25 Å", "Na2": "2 P at 3.09 and 3.13 Å, 2 Ag at 3.29 Å, 5 Na (1 at 3.33, 2 at 3.51 and 2 at 3.59 Å) and 2 Bi at 3.34 Å", "Ag": "1 P at 2.45 Å, 1 Bi at 2.78 Å, 2 Ag at 2.81 and 2.85 Å and 6 Na (2 at 3.23, 2 at 3.29 and 2 at 3.58 Å)", "Bi": "2 Ag at 2.78 Å (62° apart) and 8 Na (2 at 3.14, 2 at 3.22 and 4 at 3.34 Å)", "P": "2 Ag at 2.45 Å (70° apart) and 8 Na (2 at 3.09, 2 at 3.13 and 4 at 3.25 Å)"}, "lowest_mixture_of_other_formulas": [{"formula": "Na2AgBi", "space_group": "Cmcm", "share_of_atoms": 0.5, "formation_energy_eV_per_atom": -0.365, "structure_is_by_analogy": true}, {"formula": "Na2AgP", "space_group": "Cmcm", "share_of_atoms": 0.5, "formation_energy_eV_per_atom": -0.433, "structure_is_by_analogy": true}], "energy_above_that_mixture_meV_per_atom": 18}, "structure": {"cell": {"a": 5.655, "b": 9.04, "c": 7.658}, "sites": [["Na", "4d", 0, 0.171, 0], ["Na", "4e", 0.5, 0.1844, 0.2889], ["Ag", "4c", 0.2517, 0, 0.6805], ["Bi", "2a", 0, 0, 0.3683], ["P", "2b", 0.5, 0, 0.9422]], "relaxed_in": "r²SCAN", "before_relaxation": {"source": "a calculated one from the Open Quantum Materials Database", "space_group": "Amm2", "cell": {"a": 5.729, "b": 9.1, "c": 7.629}, "sites": [["Na", "4d", 0, 0.172, 0], ["Na", "4e", 0.5, 0.1851, 0.298], ["Ag", "4c", 0.2523, 0, 0.682], ["Bi", "2a", 0, 0, 0.367], ["P", "2b", 0.5, 0, 0.9457]]}}, "notes_on_the_results": {"notes": ["No moments survive from a start with parallel spins.", "The band gap is indirect, from the zone-boundary point k = (0, 1, 0) to a point near k = (0, 0.09, 0). The least direct gap lies at the zone-boundary point k = (0, 1, 0). Here k is in the reciprocal axes of the conventional cell.", "Spin–orbit coupling changes the gap by at most a third, and on average narrows the direct gaps by under a third of the least one, so the bands are taken not to be inverted by it.", "At its size, the gap in r²SCAN is typically 20 to 40% too narrow, by our tests, and can be under half the real one."]}, "run_times": {"relaxation_and_ground_state": ["The learned potential PET-MAD, first guess at the structure, which DFT may not use (8 atoms): 9 s on 4 vCPUs (AMD EPYC).", "r²SCAN single point, 4 runs (8 atoms): from 9 s (72 k-points) to 18 s (200 k-points) on 4 vCPUs (Intel Xeon), summing to 60 s.", "r²SCAN relaxation (8 atoms, 96 k-points, 4 steps): 18 s on 4 vCPUs (Intel Xeon).", "r²SCAN single point with band energies, 3 runs (8 atoms, 120 k-points): from 14 s (bands at 10 k-points) to 45 s (bands at 119 k-points) on 4 vCPUs (Intel Xeon), summing to 81 s.", "r²SCAN+SOC single point with band energies, 2 runs (8 atoms, 72 k-points): 13 s (bands at 12 k-points) and 20 s (with a search for the band edges over many further k-points) on 16 vCPUs (Intel Xeon).", "Together these used 20 vCPU-minutes."]}}